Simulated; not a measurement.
{"material": "amorphous Bi₄₆Ga₄₀Te₁₄ oxide", "nominal_atomic_percent": {"Bi": 17.9, "Ga": 15.56, "O": 61.09, "Te": 5.45}, "how_its_cells_were_made": "The learned potential PET-MAD-S 1.6 cooled 6 melts of about 101 atoms (starting temperature 3500 to 4000 K) at 77 to 89 K/ps, with its pressure corrected to DFT's, to 45% of their starting temperature, and then to 300 K in a few ps. VASP, in r²SCAN+rVV10 without spin, then relaxed each glass's atoms and volume at 0 K. Springs kept the hot anions from pairing. So fast a quench leaves more disorder than a real glass has, and the composition may really crystallise or unmix.", "cell": "Number 4 of 6. One cell's values scatter about the glass's.", "atoms_in_the_cell": {"Bi": 19, "Ga": 15, "O": 63, "Te": 6}, "structure": {"method": "A learned potential's quench, last relaxed in r²SCAN+rVV10 by our DFT code.", "cubic_cell_side_angstrom": 11.723, "positions_angstrom": {"Bi": [[2.65, 3.64, 2.59], [6.56, 11.02, 8.9], [3.92, 11.66, 11.53], [5.39, 3.22, 11.14], [9.68, 9.92, 11.27], [2.25, 5.82, 0.23], [6.51, 3.65, 6.55], [5.65, 1.65, 2.62], [0.85, 7.19, 7.32], [9.79, 6.17, 5.42], [7.38, 11.41, 5.34], [3.97, 10.2, 3.02], [5.95, 6.05, 1.53], [4.21, 6.15, 9.14], [5.97, 7.06, 5.59], [7.77, 9.24, 2.79], [0.79, 2.1, 10.98], [1.72, 9.18, 10.79], [9.66, 1.54, 7.77]], "Ga": [[8.65, 3.35, 0.82], [0.41, 3.59, 6.72], [0.76, 0.03, 1.58], [5.53, 8.91, 11.65], [8.33, 4.47, 9.49], [9.77, 2.43, 4.79], [3.06, 5.05, 6.2], [8.54, 9.06, 6.96], [7.4, 0.29, 0.02], [7.65, 4.56, 3.79], [11.62, 4.69, 9.51], [11.31, 2.97, 2.28], [9.35, 0.37, 2.23], [7.35, 7.46, 9.56], [10.52, 7.01, 10.42]], "O": [[6.63, 6.2, 3.58], [6.55, 3.23, 4.45], [2.23, 6.63, 5.54], [6.29, 10.46, 10.94], [9.73, 7.69, 6.96], [10.74, 11.46, 1.15], [3.67, 2.35, 3.95], [7.47, 9.15, 5.41], [11.05, 2.22, 6.11], [4.39, 7.98, 7.41], [9.91, 5.16, 10.08], [8.18, 10.72, 1.18], [4.35, 7.86, 4.29], [8.86, 7.85, 10.56], [8.22, 1.56, 1.3], [5.72, 7.57, 10.44], [8.53, 3.27, 8.12], [9.46, 4.13, 4.22], [8.49, 1.68, 5.93], [2.95, 2.12, 10.6], [9.91, 8.66, 1.31], [6.47, 8.17, 1.35], [5.16, 1.29, 9.3], [0.16, 6.48, 9.24], [4.92, 5.23, 6.31], [7.82, 4.49, 1.96], [11.19, 8.97, 3.72], [1.29, 11.25, 3.26], [5.82, 1.18, 0.39], [3.35, 5.08, 4.03], [7.76, 5.38, 5.83], [4.31, 3.74, 8.63], [8.76, 11.2, 3.77], [7.63, 3.64, 11.01], [2.16, 3.42, 6.19], [8.75, 10.93, 6.99], [6.07, 10.48, 3.12], [3.99, 9.59, 0.64], [0.06, 3.17, 8.52], [2.34, 5.7, 7.88], [1.74, 9.51, 5.32], [3.85, 6.56, 1.93], [4.48, 1.78, 6.61], [1.92, 9.05, 8.31], [11.37, 6.55, 0.31], [0.69, 3.94, 3.35], [7.37, 8.91, 8.41], [1.03, 1.94, 1.43], [1.63, 11.45, 0.0], [8.12, 0.34, 10.04], [11.31, 5.26, 6.56], [7.15, 5.75, 8.92], [4.07, 5.08, 11.15], [3.86, 0.39, 1.95], [4.25, 11.61, 4.76], [1.13, 8.66, 1.25], [5.0, 3.39, 1.6], [2.67, 7.2, 10.45], [10.38, 1.65, 3.24], [1.09, 4.2, 10.88], [4.23, 10.25, 9.1], [11.36, 8.85, 10.39], [10.46, 3.3, 0.73]], "Te": [[11.39, 7.65, 1.88], [3.51, 9.62, 7.48], [0.27, 10.37, 4.65], [3.13, 1.26, 5.39], [2.83, 6.92, 3.69], [3.58, 2.04, 8.62]]}}, "density": {"method": "The volume that VASP's r²SCAN+rVV10 gave after the learned potential's quench.", "known_error": "It was 4% from the measured density (root mean square) in 45 oxide glasses and dense films.", "g_per_cm3": 7.0}, "thermal_conductivity": {"method": "Calculated by the harmonic theory of Allen and Feldman, in r²SCAN+rVV10 without spin, by our plane-wave PAW DFT code. That relaxed the cell's atoms again at its volume, to 0.003 eV/Å, and found its force constants by perturbation theory, at 500 eV and Γ. They were interpolated to 4×4×4 wavevectors, with the long-ranged forces of the Born charges. A mode's diffusivity sums its couplings to the others by the heat flux, and we gave that sum's delta function a Gaussian's standard deviation of 0.83 meV, which is four spacings of the lower half of the modes. The modes have Bose–Einstein statistics, and the structure is frozen at every temperature. Anharmonicity, the long free paths of sound waves, any electrons' heat and a film's interfaces are left out.", "known_error": "It usually reads low, and it failed its check on films. For about 55 bulk oxide glasses at room temperature, it gave a median 0.8 of the measured value, and 0.65 to 1.1 for eight in ten. About a quarter of those were measured as diffusivities, which we multiplied by our own heat capacities. For 19 oxide and nitride films the median was 0.8 too, but that range was 0.5 to 1.6, and it predicted the changes between one laboratory's films no better than assuming none. In–Zn and In–Ga–Zn oxides read 0.45 to 0.75, and no oxide of Hf or Zr could be checked. Other temperatures are nearly unchecked, and the cold values can be much lower still, as Si₃N₄'s was at 100 K.", "at_300_k_w_per_m_k": 0.507, "along_x_y_and_z_at_300_k_w_per_m_k": [0.461, 0.532, 0.527], "by_temperature_w_per_m_k": {"100 K": 0.295, "150 K": 0.379, "200 K": 0.438, "250 K": 0.478, "300 K": 0.507, "400 K": 0.542, "500 K": 0.562, "600 K": 0.573}}, "dielectric_response": {"method": "Perturbation theory in r²SCAN+rVV10 by our DFT code, on a shifted 2×2×2 mesh, with the ions' part from the harmonic modes at Γ. One soft mode can dominate that part in a cell.", "known_error": "These weren't themselves checked against measurements. In 356 oxide cells both constants were a median 2% above those of a method in VASP, whose static constant erred by about 25% against measured oxides. That one was 1.6 to 1.8 times too high for five of nine films with much La or Zr, and only 0.4 to 0.6 of the four highest measured constants, those of Nb₂O₅, SrTa₂O₆, LaLuO₃ and a bismuth borate.", "electronic_dielectric_constant": 4.55, "static_dielectric_constant": 19.7, "mean_born_charges_e": {"Bi": 4.12, "Ga": 2.99, "O": -2.29, "Te": 3.53}}, "run_times": ["r²SCAN+rVV10 relaxation, perturbation theory with a field and Allen–Feldman sums in our DFT code (103 atoms): 792 s on 16 vCPUs (AMD EPYC)."]}